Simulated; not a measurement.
{"formula": "Sc3Co", "space_group": "Cmcm", "property": "relaxed structure and formation energy", "method": {"name": "r²SCAN", "program": "dft", "known_error": "On magnetic metals in our tests, it missed measured formation enthalpies by 0.08 eV per atom and volumes by 2% on average. Its competing phases and elements may have used any of our builds. Put on one zero, their energies agreed within 0.13 meV per atom in nine of ten, but about one magnetic run in fifty ended in another state."}, "notes": ["A learned potential took the relaxation's first steps, and DFT finished it. No distortion of lower symmetry was looked for, except any that an order of spins or orbitals brings, so the crystal may be unstable against one.", "The hull is built from a list of measured and predicted phases of these elements, in the same method. Most of those were relaxed by a learned potential and then loosely by DFT, which in a few left the potential's cell as it was.", "In our tests the cohesive energies of 22 transition metals missed by 0.4 eV per atom on average, and a compound carries its elements' errors in proportion.", "The states at the Fermi level are averaged over about 0.1 eV.", "A label such as Sc1 counts that element's sites, in the structure's order.", "The formation energy is relative to hcp Sc (ferromagnetic in r²SCAN, unlike the real metal; the moments lower that metal by about 40 meV per Sc atom) and ferromagnetic fcc Co (lower in r²SCAN than its usual form).", "r²SCAN puts the magnetic metals Cr, Fe and Co too low in energy beside many of their compounds, so one that has been made can seem unstable, most of all where that element is among its competing phases. In our tests, the formation energies of CoSb, Co₂P, Zr₂Co, HfCo₂, FeGe, FeSi and Cr₃Si lay about 0.1 to 0.2 eV per atom above measured ones, but those of Pt's alloys with Cr or Fe (CrPt₃, FePt, FePt₃ and Fe₃Pt) lay about as far below.", "r²SCAN can give a metal moments that are too large, or that the real one lacks, and can choose the wrong order."], "caution": "Some of these results are doubtful; see the notes after them.", "values": {"formation_energy_eV_per_atom": -0.12, "energy_above_hull_meV_per_atom": 27, "cohesive_energy_eV_per_atom": 4.32, "band_gap_eV": 0.0, "states_at_fermi_level_per_eV_per_atom": 0.75, "unenhanced_sommerfeld_coefficient_mJ_per_K2_per_mol_of_atoms": 1.77, "density_g_per_cm3": 3.91, "volume_Å3_per_atom": 20.57, "magnetic_order": "ferrimagnetic", "kind_of_order_is_decided_in_this_method": false, "net_moment_μB_per_formula_unit": 0.13, "dimensions_of_bonding": 3, "is_polar": false, "nearest_neighbours_Å": {"Sc–Co": 2.58}, "neighbours": {"Sc1": "2 Co at 2.58 Å (80° apart) and 10 Sc (4 at 3.32, 2 at 3.33 and 4 at 3.34 Å)", "Sc2": "3 Co (2 at 2.64 and 1 at 2.99 Å, the nearest two 78° apart) and 10 Sc at 3.18 to 3.42 Å", "Co": "8 Sc (2 at 2.58, 4 at 2.64 and 2 at 2.99 Å)"}, "shortest_distances_of_other_pairs_Å": {"Co–Co": 3.33}, "lowest_mixture_of_other_formulas": [{"formula": "ScCo", "space_group": "Pm-3m", "share_of_atoms": 0.5, "formation_energy_eV_per_atom": -0.295, "structure_is_from": "the Materials Project"}, {"formula": "Sc", "share_of_atoms": 0.5}], "energy_above_that_mixture_meV_per_atom": 27}, "structure": {"cell": {"a": 3.333, "b": 11.36, "c": 8.692}, "sites": [["Sc", "4c", 0, 0.0708, 0.25], ["Sc", "8f", 0, 0.3582, 0.0668], ["Co", "4c", 0, 0.7445, 0.25]], "relaxed_in": "r²SCAN", "before_relaxation": {"source": "a calculated one from the Alexandria database", "space_group": "Cmcm", "cell": {"a": 3.42, "b": 11.059, "c": 8.543}, "sites": [["Sc", "4c", 0, 0.0743, 0.25], ["Sc", "8f", 0, 0.3606, 0.0679], ["Co", "4c", 0, 0.7474, 0.25]]}}, "notes_on_the_results": {"notes": ["Another order lies about as low in the rougher runs, and the net moment is small, so the kind of order isn't decided.", "Another structure of this formula, one built by analogy with a form of Y₃Co, in space group P2_12_12_1, lies 10 meV per atom below the crystal. That structure has a formation energy of −0.131 eV per atom and 20.1 Å³ per atom, and is listed with 16 atoms in its primitive cell. On its own mesh of k-points, that structure's gap is zero in r²SCAN.", "Another structure of this formula, in space group Pnma, lies 8 meV per atom below the crystal."]}, "run_times": {"relaxation_and_ground_state": ["The learned potential PET-OMat, first guess at the structure, which DFT may not use (8 atoms): 10 s on 4 vCPUs (AMD EPYC).", "r²SCAN single point, 7 runs (8 atoms): from 16 s (288 k-points, light settings) to 80 s (384 k-points, spin-polarised, light settings) on 4 vCPUs (Intel Xeon), summing to 5.8 min.", "r²SCAN single point, 12 runs (spin-polarised): from 13 s (16 atoms, 144 k-points, light settings) to 3.8 min (32 atoms, 96 k-points, light settings) on 16 vCPUs, summing to 13 min.", "r²SCAN relaxation, 2 runs (spin-polarised, 8 steps): 65 s (16 atoms, 144 k-points) and 68 s (8 atoms, 288 k-points) on 16 vCPUs (Intel Xeon).", "r²SCAN single point, 3 runs (16 atoms, spin-polarised): from 50 s (162 k-points, light settings) to 7.3 min (264 k-points) on 16 vCPUs, summing to 12 min.", "r²SCAN relaxation (16 atoms, 144 k-points, spin-polarised, 7 steps): 11 min on 16 vCPUs (AMD EPYC).", "r²SCAN single point with band energies, 3 runs (8 atoms, 640 k-points, spin-polarised): from 14 s (bands at 10 k-points) to 43 s (bands at 238 k-points) on 16 vCPUs, summing to 93 s.", "Together these used 11 vCPU-hours."]}}